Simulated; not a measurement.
{"series": "recombinative desorption, as the crystal changes (reaction: Cl* + H* → HCl(g); face: (110); cover of the other sites: none; site: two bonded surface atoms)", "what_changes": "the crystal", "about": "These values are gathered from the members' own records, and the series may have further members that aren't given here. A pair of members is compared in the methods that have both. The methods disagree on it if two put it in opposite orders, each by more than any stated margin, and it's otherwise too close to tell if one is within that margin. Signs are counted likewise. A percentage is null where the mean size is within the margin. Agreement between methods doesn't show that they're right.", "quantities": [{"quantity": "the barrier from the lowest earlier minimum on the surface to the saddle, in eV", "methods_and_checks": ["Plane-wave PAW DFT on slabs in VASP 6.6.1, with no zero-point terms. A learned potential proposed the structures, r²SCAN+rVV10 converged them, and any other method is a single point on those. This sort of step missed our check against measurements. Against 6 measured barriers to the desorption of H₂ from Si, Ge and diamond, and of HCl and HBr from Ge, with zero-point terms added and the lowest of our mechanisms for each, r²SCAN+rVV10 was off by 0.33 eV on average (15% of their mean size), and too high in 4. On the same structures the error was 0.34 eV (15%) in HSE06-D3(BJ), 0.43 eV (19%) in rev-vdW-DF2, 0.49 eV (21%) in RPBE. Of 8 differences over 0.3 eV between those cases, r²SCAN+rVV10 had the right sign in 8, and was off by 0.63 eV (39%) on average. Most of the references rest on desorption peaks with an assumed prefactor, and are uncertain by about 15%. The largest misses, on diamond, are each for one mechanism. These checks, and any counts of repeated searches, are from calculations in our DFT code, another code. On our DFT code's structures for 81 cases, VASP's barriers and energies differed from that code's by a mean 0.016 eV in r²SCAN+rVV10 (1.4% of their mean size), by 0.009 eV or less in HSE06-D3(BJ) and RPBE (under 1%), and by 0.031 eV in rev-vdW-DF2 (3%). In the 38 quickest of 64 cases that were repeated whole, r²SCAN+rVV10's values differed by a median 0.013 eV (1%). But three of those searches ended with another path or site, and had values up to fourfold, or 1.5 eV, apart. RPBE has no dispersion term, so can put a state that dispersion binds, as it does a large adsorbed molecule, far too high. The methods' agreement is therefore also counted without it."], "members": [{"member": "AlAs, at two bonded surface atoms (Al–Cl and As–H)", "r²SCAN+rVV10": 1.51, "HSE06-D3(BJ)": 1.57, "rev-vdW-DF2": 1.44, "RPBE": 1.44}, {"member": "GaP, at two bonded surface atoms (Ga–Cl and P–H)", "r²SCAN+rVV10": 1.48, "HSE06-D3(BJ)": 1.54, "rev-vdW-DF2": 1.39, "RPBE": 1.36}], "agreement": {"margin": 0.03, "all methods but RPBE": {"on_each_member's_sign": {"agree": 2, "disagree": 0}, "on_each_pair's_order": {"agree": 0, "disagree": 0, "too_close_to_tell": 1}}, "all methods": {"on_each_member's_sign": {"agree": 2, "disagree": 0}, "on_each_pair's_order": {"agree": 0, "disagree": 0, "too_close_to_tell": 1}}, "HSE06-D3(BJ) against r²SCAN+rVV10": {"on_each_member's_sign": {"agree": 2, "disagree": 0}, "on_each_pair's_order": {"agree": 0, "disagree": 0, "too_close_to_tell": 1}, "mean_difference": 0.06, "mean_absolute_difference_as_percent_of_the_mean_size": 4.0, "mean_absolute_difference_in_changes_between_members_as_percent_of_their_mean_size": 0.0}, "rev-vdW-DF2 against r²SCAN+rVV10": {"on_each_member's_sign": {"agree": 2, "disagree": 0}, "on_each_pair's_order": {"agree": 0, "disagree": 0, "too_close_to_tell": 1}, "mean_difference": -0.08, "mean_absolute_difference_as_percent_of_the_mean_size": 5.4, "mean_absolute_difference_in_changes_between_members_as_percent_of_their_mean_size": 66.7}, "RPBE against r²SCAN+rVV10": {"on_each_member's_sign": {"agree": 2, "disagree": 0}, "on_each_pair's_order": {"agree": 0, "disagree": 0, "too_close_to_tell": 1}, "mean_difference": -0.095, "mean_absolute_difference_as_percent_of_the_mean_size": 6.4, "mean_absolute_difference_in_changes_between_members_as_percent_of_their_mean_size": 166.7}}}, {"quantity": "the largest rise on the whole way from the reactants to the products, any desorption included, in eV", "methods_and_checks": ["Plane-wave PAW DFT on slabs in VASP 6.6.1, with no zero-point terms. A learned potential proposed the structures, r²SCAN+rVV10 converged them, and any other method is a single point on those. This sort of step missed our check against measurements. Against 6 measured barriers to the desorption of H₂ from Si, Ge and diamond, and of HCl and HBr from Ge, with zero-point terms added and the lowest of our mechanisms for each, r²SCAN+rVV10 was off by 0.33 eV on average (15% of their mean size), and too high in 4. On the same structures the error was 0.34 eV (15%) in HSE06-D3(BJ), 0.43 eV (19%) in rev-vdW-DF2, 0.49 eV (21%) in RPBE. Of 8 differences over 0.3 eV between those cases, r²SCAN+rVV10 had the right sign in 8, and was off by 0.63 eV (39%) on average. Most of the references rest on desorption peaks with an assumed prefactor, and are uncertain by about 15%. The largest misses, on diamond, are each for one mechanism. These checks, and any counts of repeated searches, are from calculations in our DFT code, another code. On our DFT code's structures for 81 cases, VASP's barriers and energies differed from that code's by a mean 0.016 eV in r²SCAN+rVV10 (1.4% of their mean size), by 0.009 eV or less in HSE06-D3(BJ) and RPBE (under 1%), and by 0.031 eV in rev-vdW-DF2 (3%). In the 38 quickest of 64 cases that were repeated whole, r²SCAN+rVV10's values differed by a median 0.013 eV (1%). But three of those searches ended with another path or site, and had values up to fourfold, or 1.5 eV, apart. RPBE has no dispersion term, so can put a state that dispersion binds, as it does a large adsorbed molecule, far too high. The methods' agreement is therefore also counted without it."], "members": [{"member": "AlAs, at two bonded surface atoms (Al–Cl and As–H)", "r²SCAN+rVV10": 1.82, "HSE06-D3(BJ)": 1.83, "rev-vdW-DF2": 1.66, "RPBE": 1.44}, {"member": "GaP, at two bonded surface atoms (Ga–Cl and P–H)", "r²SCAN+rVV10": 1.59, "HSE06-D3(BJ)": 1.62, "rev-vdW-DF2": 1.44, "RPBE": 1.36}], "agreement": {"margin": 0.03, "all methods but RPBE": {"on_each_member's_sign": {"agree": 2, "disagree": 0}, "on_each_pair's_order": {"agree": 1, "disagree": 0}}, "all methods": {"on_each_member's_sign": {"agree": 2, "disagree": 0}, "on_each_pair's_order": {"agree": 1, "disagree": 0}}, "HSE06-D3(BJ) against r²SCAN+rVV10": {"on_each_member's_sign": {"agree": 2, "disagree": 0}, "on_each_pair's_order": {"agree": 1, "disagree": 0}, "mean_difference": 0.02, "mean_absolute_difference_as_percent_of_the_mean_size": 1.2, "mean_absolute_difference_in_changes_between_members_as_percent_of_their_mean_size": 8.7}, "rev-vdW-DF2 against r²SCAN+rVV10": {"on_each_member's_sign": {"agree": 2, "disagree": 0}, "on_each_pair's_order": {"agree": 1, "disagree": 0}, "mean_difference": -0.155, "mean_absolute_difference_as_percent_of_the_mean_size": 9.1, "mean_absolute_difference_in_changes_between_members_as_percent_of_their_mean_size": 4.3}, "RPBE against r²SCAN+rVV10": {"on_each_member's_sign": {"agree": 2, "disagree": 0}, "on_each_pair's_order": {"agree": 1, "disagree": 0}, "mean_difference": -0.305, "mean_absolute_difference_as_percent_of_the_mean_size": 17.9, "mean_absolute_difference_in_changes_between_members_as_percent_of_their_mean_size": 65.2}}}, {"quantity": "the reaction energy, in eV", "methods_and_checks": ["Plane-wave PAW DFT on slabs in VASP 6.6.1, with no zero-point terms. A learned potential proposed the structures, r²SCAN+rVV10 converged them, and any other method is a single point on those. This sort of step missed our check against measurements. Against 6 measured barriers to the desorption of H₂ from Si, Ge and diamond, and of HCl and HBr from Ge, with zero-point terms added and the lowest of our mechanisms for each, r²SCAN+rVV10 was off by 0.33 eV on average (15% of their mean size), and too high in 4. On the same structures the error was 0.34 eV (15%) in HSE06-D3(BJ), 0.43 eV (19%) in rev-vdW-DF2, 0.49 eV (21%) in RPBE. Of 8 differences over 0.3 eV between those cases, r²SCAN+rVV10 had the right sign in 8, and was off by 0.63 eV (39%) on average. Most of the references rest on desorption peaks with an assumed prefactor, and are uncertain by about 15%. The largest misses, on diamond, are each for one mechanism. These checks, and any counts of repeated searches, are from calculations in our DFT code, another code. On our DFT code's structures for 81 cases, VASP's barriers and energies differed from that code's by a mean 0.016 eV in r²SCAN+rVV10 (1.4% of their mean size), by 0.009 eV or less in HSE06-D3(BJ) and RPBE (under 1%), and by 0.031 eV in rev-vdW-DF2 (3%). In the 38 quickest of 64 cases that were repeated whole, r²SCAN+rVV10's values differed by a median 0.013 eV (1%). But three of those searches ended with another path or site, and had values up to fourfold, or 1.5 eV, apart. RPBE has no dispersion term, so can put a state that dispersion binds, as it does a large adsorbed molecule, far too high. The methods' agreement is therefore also counted without it."], "members": [{"member": "AlAs, at two bonded surface atoms (Al–Cl and As–H)", "r²SCAN+rVV10": 1.82, "HSE06-D3(BJ)": 1.83, "rev-vdW-DF2": 1.66, "RPBE": 1.25}, {"member": "GaP, at two bonded surface atoms (Ga–Cl and P–H)", "r²SCAN+rVV10": 1.59, "HSE06-D3(BJ)": 1.62, "rev-vdW-DF2": 1.44, "RPBE": 0.97}], "agreement": {"margin": 0.03, "all methods but RPBE": {"on_each_member's_sign": {"agree": 2, "disagree": 0}, "on_each_pair's_order": {"agree": 1, "disagree": 0}}, "all methods": {"on_each_member's_sign": {"agree": 2, "disagree": 0}, "on_each_pair's_order": {"agree": 1, "disagree": 0}}, "HSE06-D3(BJ) against r²SCAN+rVV10": {"on_each_member's_sign": {"agree": 2, "disagree": 0}, "on_each_pair's_order": {"agree": 1, "disagree": 0}, "mean_difference": 0.02, "mean_absolute_difference_as_percent_of_the_mean_size": 1.2, "mean_absolute_difference_in_changes_between_members_as_percent_of_their_mean_size": 8.7}, "rev-vdW-DF2 against r²SCAN+rVV10": {"on_each_member's_sign": {"agree": 2, "disagree": 0}, "on_each_pair's_order": {"agree": 1, "disagree": 0}, "mean_difference": -0.155, "mean_absolute_difference_as_percent_of_the_mean_size": 9.1, "mean_absolute_difference_in_changes_between_members_as_percent_of_their_mean_size": 4.3}, "RPBE against r²SCAN+rVV10": {"on_each_member's_sign": {"agree": 2, "disagree": 0}, "on_each_pair's_order": {"agree": 1, "disagree": 0}, "mean_difference": -0.595, "mean_absolute_difference_as_percent_of_the_mean_size": 34.9, "mean_absolute_difference_in_changes_between_members_as_percent_of_their_mean_size": 21.7}}}]}